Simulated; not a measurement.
{"formula": "RbAg(SO4)2", "space_group": "C2/m", "property": "band gap", "method": {"name": "HSE06, without phonons or spin–orbit coupling, but for the values that name the coupling", "program": "dft", "known_error": "In our one test on a compound with trivalent Cu, Ag or Au, the mixed-valent AgO, HSE06's gap was a few tenths of an eV narrower than the measured one, though it often overstates other metals' gaps between d levels."}, "notes": ["HSE06's band edges were sought on its k-mesh, at points where the ground state's bands lie at or near their edges, and where its own levels pointed to a narrower gap. So a place that symmetry doesn't fix is usually taken from those bands, and is only rough.", "Coordinates of k are in the reciprocal axes of the conventional cell."], "values": {"band_gap_eV": 1.71, "gap_type": "direct", "valence_top_at": "near k = (0, 0.48, 0)", "conduction_bottom_at": "near k = (0, 0.48, 0)", "least_direct_gap_eV": 1.71, "band_gap_with_spin_orbit_eV": 1.72}, "structure": {"cell": {"a": 10.355, "b": 5.122, "c": 7.308, "beta": 117.08}, "sites": [["Rb", "2a", 0, 0, 0], ["Ag", "2d", 0, 0.5, 0.5], ["S", "4i", 0.1994, 0, 0.6598], ["O", "4i", 0.1672, 0, 0.4465], ["O", "4i", 0.3514, 0, 0.8081], ["O", "8j", 0.1313, 0.2367, 0.711]], "relaxed_in": "r²SCAN", "starting_structure": "a calculated one, made by putting other elements into a structure from the Materials Project or the Crystallography Open Database and relaxing it with the learned potential PET-OMat"}, "ground_state": {"method": "r²SCAN", "program": "dft", "energy_above_hull_meV_per_atom": 17, "band_gap_eV": 0.8, "magnetic_order": "none"}, "notes_on_the_results": {"notes": ["The valence bands are as high at a point near k = (0, 0.4, 0), to within 0.01 eV.", "The gap with spin–orbit coupling is HSE06's, plus the 0.01 eV that the coupling adds to the gap in r²SCAN on this structure.", "In hindsight, the test on AgO probably shows no error of HSE06's."]}, "run_times": {"this_property": ["HSE06 single point with band energies (12 atoms, 100 k-points, bands at 5 k-points): 27 s on 16 vCPUs (Intel Xeon).", "r²SCAN+SOC single point with band energies (12 atoms, 100 k-points, with a search for the band edges over many further k-points): 13 s on 16 vCPUs (Intel Xeon).", "Together these used 11 vCPU-minutes.", "Of these, the runs added for a study of the band edges with spin–orbit coupling (methods run: r²SCAN+SOC) used 3.5 vCPU-minutes.", "A calculation may also rest on runs that weren't added for it."]}}